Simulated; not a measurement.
{"formula": "ZrCuGa2", "space_group": "P4/mmm", "property": "electric field gradients and quadrupole couplings", "method": {"name": "r²SCAN", "program": "dft", "known_error": "In our tests on 74 crystals, 83 quadrupole couplings of various elements lay typically 10% from the measured ones, and within 25% four times in five, though small ones can be far off."}, "notes": ["The gradients are for atoms at rest. Vzz is the tensor's principal value of largest size. A coupling is the size of eQVzz/h, for the isotope's tabulated quadrupole moment Q (Stone, IAEA, INDC(NDS)-0833, 2021)."], "caution": "Some of these results are doubtful; see the notes after them.", "structure": {"cell": {"a": 4.025, "c": 3.948}, "sites": [["Zr", "1a", 0, 0, 0], ["Cu", "1c", 0.5, 0.5, 0], ["Ga", "2e", 0, 0.5, 0.5]], "relaxed_in": "r²SCAN", "starting_structure": "a calculated one from the Alexandria database"}, "values": {"sites": {"Zr": {"Vzz_1e21_V_per_m2": 1.67, "asymmetry": 0.0, "isotope": "91Zr", "quadrupole_coupling_size_MHz": 7.09, "highest_NQR_line_MHz": 2.13}, "Cu": {"Vzz_1e21_V_per_m2": 2.52, "asymmetry": 0.0, "Vzz_axis": "along c", "isotope": "63Cu", "quadrupole_coupling_size_MHz": 13.4, "highest_NQR_line_MHz": 6.71}, "Ga": {"Vzz_1e21_V_per_m2": 8.95, "asymmetry": 0.43, "isotope": "69Ga", "quadrupole_coupling_size_MHz": 37.0, "highest_NQR_line_MHz": 19.1}}}, "ground_state": {"method": "r²SCAN", "program": "dft", "energy_above_hull_meV_per_atom": 23, "magnetic_order": "none"}, "notes_on_the_results": {"notes": ["By Löwdin's projections, Cu's d orbitals hold 9.69 electrons, and dxy + dx²−y² − (dxz + dyz)/2 − dz² is −0.02, with z along the axis of Vzz. These counts move charge from anions to cations, so they compare only between sites with like neighbours, and to about 0.03 electron. A positive imbalance makes Vzz more positive, but uneven p orbitals, which aren't counted, often outweigh it.", "At Zr and Ga, a coarser mesh of k-points may change the gradient by up to a quarter, or by 0.04 × 10²¹ V/m² where it is small."]}, "run_times": {"this_property": ["r²SCAN single point with electric field gradients (4 atoms, 15,200 k-points): 17 s on 16 vCPUs (AMD EPYC).", "r²SCAN single point with electric field gradients (4 atoms, 6,000 k-points): 25 s on 4 vCPUs (AMD EPYC).", "r²SCAN single point (4 atoms, 3,168 k-points): 18 s on 4 vCPUs (AMD EPYC).", "Together these used 7.4 vCPU-minutes."]}}